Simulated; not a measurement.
{"material": "amorphous Sb₂₃Ge₂₁Te₅₆", "nominal_atomic_percent": {"Ge": 21.0, "Sb": 23.0, "Te": 56.0}, "how_its_cells_were_made": "A learned potential (a NEP) cooled 6 melts of about 100 atoms (starting temperature 1200 K) at 0.7 to 6.3 K/ps, under 0.3 GPa, and another, PET-MAD, annealed them. VASP, in r²SCAN+rVV10 without spin, then relaxed each glass's atoms and volume at 0 K. The melts were cooled under a load, which was chosen to bring six trial glasses near their measured densities. So fast a quench leaves more disorder than a real glass has, and the composition may really crystallise or unmix.", "cell": "Number 2 of 6. One cell's values scatter about the glass's.", "atoms_in_the_cell": {"Ge": 22, "Sb": 24, "Te": 58}, "structure": {"method": "A learned potential's quench, last relaxed in r²SCAN+rVV10 by our DFT code.", "cubic_cell_side_angstrom": 15.083, "positions_angstrom": {"Ge": [[10.24, 1.82, 10.16], [9.81, 11.99, 3.67], [2.98, 14.01, 4.13], [5.38, 6.23, 13.66], [5.48, 5.38, 9.73], [10.04, 1.23, 3.99], [0.94, 6.26, 5.21], [7.9, 4.83, 5.01], [9.84, 14.54, 13.77], [2.52, 6.52, 11.48], [11.58, 11.85, 12.09], [11.01, 13.28, 10.04], [8.07, 9.69, 7.37], [5.38, 14.56, 5.0], [1.85, 10.4, 12.24], [9.62, 1.72, 12.69], [3.54, 9.54, 14.13], [0.68, 1.47, 2.72], [12.31, 9.44, 14.31], [4.0, 2.62, 3.54], [6.61, 2.78, 6.81], [9.47, 11.76, 1.17]], "Sb": [[12.59, 0.39, 10.2], [4.84, 14.09, 11.83], [12.42, 14.49, 1.94], [8.56, 13.99, 7.24], [3.92, 1.51, 9.57], [2.28, 13.23, 15.04], [12.15, 3.19, 6.62], [1.36, 0.69, 8.52], [4.52, 6.86, 2.57], [8.93, 8.43, 13.28], [7.16, 11.73, 10.74], [9.25, 5.78, 9.18], [12.04, 9.54, 10.27], [12.65, 9.25, 3.38], [8.1, 5.97, 1.28], [4.11, 11.04, 3.45], [14.68, 12.74, 5.7], [0.68, 13.84, 10.63], [4.39, 8.97, 8.38], [1.47, 3.88, 14.7], [0.29, 9.46, 8.23], [14.93, 5.13, 9.01], [13.23, 2.73, 12.87], [13.3, 5.8, 1.54]], "Te": [[9.43, 1.75, 6.66], [12.97, 7.99, 7.92], [6.26, 0.03, 14.1], [2.47, 7.04, 14.14], [2.41, 0.22, 12.7], [7.24, 2.5, 13.44], [11.02, 2.84, 14.6], [4.26, 4.39, 12.02], [5.7, 0.13, 7.65], [7.52, 3.54, 9.47], [12.58, 2.31, 3.9], [4.76, 12.16, 13.89], [5.56, 4.64, 0.82], [0.18, 11.85, 13.69], [12.42, 14.1, 13.38], [3.56, 8.72, 4.87], [11.57, 7.56, 12.26], [2.32, 12.89, 6.49], [0.79, 4.87, 2.2], [5.96, 11.4, 8.05], [8.05, 5.83, 12.86], [8.48, 14.29, 10.2], [0.22, 13.81, 2.6], [0.86, 2.82, 10.42], [10.65, 12.12, 7.7], [2.35, 1.39, 5.15], [10.25, 8.45, 0.79], [3.82, 5.01, 4.62], [9.29, 14.55, 1.26], [15.02, 10.06, 4.82], [3.09, 1.62, 1.3], [9.56, 4.2, 2.93], [6.59, 10.82, 2.11], [15.08, 3.93, 6.45], [15.04, 8.85, 11.06], [7.14, 7.21, 3.71], [2.76, 11.92, 10.24], [4.58, 8.41, 11.18], [9.88, 6.04, 6.44], [11.46, 13.89, 4.56], [11.6, 4.14, 9.85], [4.02, 3.79, 7.97], [8.84, 9.48, 10.05], [6.54, 7.38, 7.47], [10.27, 9.79, 4.99], [9.12, 12.02, 13.16], [12.21, 11.72, 1.34], [2.29, 10.52, 1.34], [6.11, 8.77, 0.08], [14.05, 12.13, 8.56], [1.93, 6.79, 7.85], [14.31, 8.31, 0.72], [6.41, 1.6, 3.81], [14.34, 5.26, 13.38], [13.08, 6.55, 4.34], [7.29, 12.59, 4.75], [14.97, 1.46, 14.74], [13.12, 0.64, 7.42]]}}, "density": {"method": "The volume that VASP's r²SCAN+rVV10 gave after the learned potential's quench.", "known_error": "It was about 4% under the measured density in 32 chalcogenide glasses and films.", "g_per_cm3": 5.77}, "thermal_conductivity": {"method": "Calculated by the harmonic theory of Allen and Feldman, in r²SCAN+rVV10 without spin, by our plane-wave PAW DFT code. That relaxed the cell's atoms again at its volume, to 0.003 eV/Å, and found its force constants by perturbation theory, at 300 eV and Γ. They were interpolated to 4×4×4 wavevectors. The long-ranged forces of the Born charges are left out in this cell, where the filled and empty levels at that k-point, which may be a defect's, lie within 0.5 eV, and the levels there are smeared by 0.05 eV. A mode's diffusivity sums its couplings to the others by the heat flux, and we gave that sum's delta function a Gaussian's standard deviation of 0.27 meV, which is four spacings of the lower half of the modes. The modes have Bose–Einstein statistics, and the structure is frozen at every temperature. Anharmonicity, the long free paths of sound waves, any electrons' heat and a film's interfaces are left out.", "known_error": "It usually reads low, and it failed its check on changes. For about 35 chalcogenide glasses and films at room temperature, it gave a median of about 0.75 of the measured value, and 0.6 to 1.15 for eight in ten. Most bulk selenides read about 0.7, as did Ge₂Sb₂Te₅, the best-measured film, while one laboratory's films and two Te-rich glasses mostly read high. It followed the changes among bulk Ge–Ga–Se glasses, but among like tellurides it did worse than assuming none. Other temperatures are unchecked, and many such glasses soften or crystallise below 600 K.", "at_300_k_w_per_m_k": 0.163, "along_x_y_and_z_at_300_k_w_per_m_k": [0.164, 0.169, 0.157], "by_temperature_w_per_m_k": {"100 K": 0.153, "150 K": 0.159, "200 K": 0.161, "250 K": 0.163, "300 K": 0.163, "400 K": 0.164, "500 K": 0.164, "600 K": 0.164}}, "notes_on_the_results": {"remarks": ["5 of the 6 melts showed Bragg peaks at first, and ended amorphous only when cooled again, faster."]}, "run_times": ["r²SCAN+rVV10 relaxation, perturbation theory and Allen–Feldman sums in our DFT code (104 atoms): 3,705 s on 16 vCPUs (AMD EPYC)."]}